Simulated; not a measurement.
{"formula": "LiBC2O4F2·2H2O", "space_group": "P2_1/c", "property": "orbital make-up of the electronic states", "method": {"name": "r²SCAN+rVV10, with Löwdin's projections of the states", "program": "our DFT code", "known_error": "In our tests on 61 crystals, our DFT code and VASP agreed within 0.05 eV on a centre and 1 point on a share nine times in ten, but another choice of orbitals often changes a share by 10 to 60% of itself, and typically moves a centre by 0.1 eV, or by 0.3 for an early metal's d and 0.7 for a metal's p."}, "notes": ["Our DFT code projects the states on free atoms' orbitals, made orthogonal by Löwdin's method, and our own script averages over energy, so counts and shares are approximate.", "A shell's centre is the mean energy of the middle 80% of its filled states, over all its element's atoms, and its marks are the means around their 10% and 90% points. Its count includes its share of the bonds, so a formally empty shell has one too.", "Energies are from the valence-band top, and states are counted down to −12 eV. A shell may have gaps between its marks, so its centre is a mean and needn't be a level. Weight in a distant band can pull a mark far out, and the centre too.", "The shares of the highest filled and the lowest empty state are means over any states that are degenerate with them. Those within 0.3 eV can differ, since a flatter band nearby can outweigh that state.", "The rest of the states lies in shells that aren't named, such as most elements' outer s, or in no orbital, as between the atoms. Most metals' empty p shells aren't projected on, so their neighbours' counts and shares take in part of that weight.", "The remaining notes are on the crystal's structure and ground state.", "The gap in r²SCAN+rVV10 is typically 20 to 30% too narrow, by our tests."], "caution": "Some of these results are doubtful; see the notes after them.", "values": {"filled_shells": {"H 1s": {"electrons_per_atom": 0.3, "centre_eV": -6.59, "lower_mark_eV": -7.4, "upper_mark_eV": -3.8}, "B 2p": {"electrons_per_atom": 0.9, "centre_eV": -6.85, "lower_mark_eV": -8.8, "upper_mark_eV": -3.7}, "C 2p": {"electrons_per_atom": 1.9, "centre_eV": -6.46, "lower_mark_eV": -10.9, "upper_mark_eV": -2.8}, "O 2p": {"electrons_per_atom": 4.8, "centre_eV": -3.51, "lower_mark_eV": -7.8, "upper_mark_eV": -0.8}, "F 2p": {"electrons_per_atom": 5.5, "centre_eV": -4.06, "lower_mark_eV": -6.9, "upper_mark_eV": -2.4}}, "shares_within_0.3_eV_of_the_valence_band_top_percent": {"O 2p": 87, "C 2p": 6, "the rest": 7}, "shares_within_0.3_eV_of_the_conduction_band_bottom_percent": {"C 2p": 48, "O 2p": 47, "F 2p": 1, "B 2p": 1, "the rest": 4}, "shares_of_the_highest_filled_state_percent": {"O 2p": 88, "C 2p": 5, "the rest": 6}, "shares_of_the_lowest_empty_state_percent": {"C 2p": 49, "O 2p": 47, "the rest": 3}}, "structure": {"cell": {"a": 9.473, "b": 12.531, "c": 5.291, "beta": 106.06}, "sites": [["Li", "4e", 0.2028, 0.2488, 0.472], ["H", "4e", 0.0993, 0.0932, 0.184], ["H", "4e", 0.2649, 0.0725, 0.2174], ["H", "4e", 0.3396, 0.0951, 0.7714], ["H", "4e", 0.4406, 0.1945, 0.8485], ["B", "4e", 0.3326, 0.6181, 0.9694], ["C", "4e", 0.0904, 0.6576, 0.9351], ["C", "4e", 0.1475, 0.5778, 0.1614], ["O", "4e", 0.0335, 0.1923, 0.6344], ["O", "4e", 0.079, 0.5434, 0.3055], ["O", "4e", 0.1969, 0.679, 0.8303], ["O", "4e", 0.1944, 0.1285, 0.2152], ["O", "4e", 0.2828, 0.5522, 0.1671], ["O", "4e", 0.3392, 0.1719, 0.7933], ["F", "4e", 0.3772, 0.5537, 0.7948], ["F", "4e", 0.4424, 0.686, 0.0995]], "relaxed_in": "r²SCAN+rVV10", "starting_structure": "a calculated one from the Materials Project"}, "ground_state": {"method": "r²SCAN+rVV10", "program": "our DFT code", "energy_above_hull_meV_per_atom": 56, "magnetic_order": "none"}, "notes_on_the_results": {"notes": ["What a shell has below the lowest energy that is counted, as in the 2s bands of N, O and F, is left out, so its count can be short. That limit may run through a band here, so the marks and centres of C 2p may depend on it."]}, "run_times": {"this_property": ["Our DFT code, r²SCAN+rVV10 single point with density of states (64 atoms, 45 k-points, 330-point k-mesh for the density of states): 2.4 min on 16 vCPUs (AMD EPYC)."]}}